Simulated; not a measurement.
{"formula": "CaNpP2", "space_group": "R-3m", "property": "Mössbauer parameters", "of": {"nucleus": "237Np"}, "method": {"name": "r²SCAN", "program": "dft", "known_error": "In our tests its isomer shifts missed 6 measured ones by 6 mm/s on average, of a range of 92."}, "notes": ["The parameters are for atoms at rest. They are calculated with harder PAW data than usual. Velocities are for the γ ray of 59.54 keV. The coupling is eQVzz, for the ground level's tabulated quadrupole moment Q of +3886 mb (Stone, IAEA, INDC(NDS)-0833, 2021).", "The isomer shift is against NpAl₂, from the density at the nucleus by a straight line that is fitted to the measured shifts of 6 sites. So few sites, of which only one is in a metal, make the known error itself unsure. The one of Np(VI) was missed by 16 mm/s when it was left out of the fit. We haven't compared this nucleus's calculated couplings with measured ones.", "Spin–orbit coupling is left out, which can move the gradients at and beside Np. In our tests it moved some heavy elements' by next to nothing, and Bi's in Bi₂Se₃ by over half.", "The gradients are those of the magnetic state, whose order, uneven filling of the orbitals or slight distortion can give a site a gradient or an asymmetry that the structure's symmetry forbids.", "The remaining notes are on the crystal's structure and ground state.", "A partly filled 5f shell has several states in r²SCAN, and a calculation can end in one that is up to 0.1 eV per atom above the lowest, with another gap and another ranking of the magnetic orders. In our tests, r²SCAN's volumes for metals with moments on uranium, plutonium or americium ran from 6% too small to 15% too large.", "The ground state's moments on neptunium are the spins alone, without the orbital moments that spin–orbit coupling brings. The real moments on neptunium, and their order, may be quite different, and in many such metals they vanish.", "DFT can miss strong correlation in the 5f bands of neptunium, so the real states at the Fermi level may be quite different.", "r²SCAN can give a metal moments that are too large, or that the real one lacks, and can choose the wrong order."], "caution": "The crystal's structure or ground state is in some doubt; see the notes after the results.", "values": {"sites": {"Np": {"isomer_shift_mm_per_s": 0, "quadrupole_coupling_mm_per_s": null}}}, "structure": {"cell": {"a": 4.067, "c": 20.133}, "sites": [["Ca", "3a", 0, 0, 0], ["Np", "3b", 0, 0, 0.5], ["P", "6c", 0, 0, 0.2431]], "relaxed_in": "r²SCAN", "starting_structure": "a calculated one from the Alexandria database"}, "ground_state": {"method": "r²SCAN", "program": "dft", "energy_above_hull_meV_per_atom": 7, "magnetic_order": "antiferromagnetic", "kind_of_order_is_decided_in_this_method": false}, "notes_on_the_results": {"notes": ["At Np the calculation gives a quadrupole coupling eQVzz of +16.86 mm/s, from Vzz = +8.62 along c and η = 0, with Vzz in 10²¹ V/m².", "No quadrupole coupling is given as a value, since the f shell may be partly filled, and this calculation can't be relied on for which of its orbitals are filled.", "No hyperfine field is given, since at Np it usually comes mostly from the 5f electrons' orbital moment, which needs spin–orbit coupling.", "The remaining notes are on the crystal's structure and ground state.", "The magnetic order is undecided, since the lowest states are too close to rank with confidence.", "Spin–orbit coupling takes the ground state's density of states at the Fermi level from 0.30 to 0.53 per eV per atom. So large a change may come from a sharp peak, and is then unreliable."]}, "run_times": {"this_property": ["r²SCAN single point with electric field gradients, 2 runs (8 atoms, spin-polarised, 800 eV cutoff): 59 s (1,024 k-points) and 2.6 min (2,000 k-points) on 16 vCPUs (Intel Xeon)."]}}